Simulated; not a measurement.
{"formula": "TiP2O6F2", "space_group": "P-3m1", "property": "surface energy and band edges", "of": {"face": "(0 0 0 1)", "termination": "F, with P at 1.55 Å beneath it as cut"}, "method": {"name": "r²SCAN+rVV10 on a slab, with HSE06 for the band edges that are marked so", "program": "dft", "known_error": "In our tests on ten faces, ionisation energies were on average 0.4 eV off in HSE06 and 0.8 in r²SCAN, and up to 1.1 and 1.7 too low (MgO), and seven faces' affinities 0.3 and 0.4 eV off on average, and up to 0.9 and 1.2; the surface energy is untested."}, "notes": ["Layers, chains or molecules can stay where the learned potential left them, with forces under the limit, so the outer atoms' moves are unsure.", "The cut isn't flat, but goes round some atoms.", "The cut breaks no bond between nearest neighbours.", "The slab is bare and stoichiometric. A learned potential (PET-OMat) chose its cut and starting positions, from which r²SCAN+rVV10 relaxed it, with its middle held. A reconstruction may have been missed.", "The remaining notes are on the crystal's structure and ground state.", "The gap in r²SCAN+rVV10 is typically 20 to 30% too narrow, by our tests."], "values": {"surface_energy_J_per_m2": 0.15, "cleavage_energy_meV_per_A2": 18.9, "ionisation_energy_eV": 8.17, "electron_affinity_eV": 5.37, "ionisation_energy_hse06_eV": 9.06, "electron_affinity_hse06_eV": 4.98, "gap_at_face_eV": 2.8, "tensile_surface_stress_averaged_over_directions_N_per_m": 0.2, "outer_atoms_move_out_from_slab_middle_A": {"F": 0.01}}, "structure": {"cell": {"a": 5.239, "c": 5.78}, "sites": [["Ti", "1a", 0, 0, 0], ["P", "2d", "1/3", "2/3", 0.2616], ["O", "6i", 0.173, 0.827, 0.1934], ["F", "2d", "1/3", "2/3", 0.5293]], "relaxed_in": "r²SCAN+rVV10", "starting_structure": "a calculated one, made by putting other elements into a structure from the Materials Project or the Crystallography Open Database and relaxing it with the learned potential PET-OMat", "slab": {"atoms": 33, "thickness_A": 17.3, "surface_cell": {"a": 5.24, "b": 5.24, "gamma": 120.0}}}, "ground_state": {"method": "r²SCAN+rVV10", "program": "dft", "energy_above_hull_meV_per_atom": 0, "magnetic_order": "none"}, "run_times": {"this_property": ["The learned potential PET-OMat, first guess at the structure, which DFT may not use (11 atoms): 13 s on 4 vCPUs (AMD EPYC).", "The learned potential PET-OMat, screening and relaxations of candidate slabs (at most 128 atoms, 12 faces): 12 min on 16 vCPUs (AMD EPYC).", "r²SCAN+rVV10 relaxation in a fixed cell, 2 runs (16 k-points, cell with vacuum): 7 s (22 atoms, 5 steps) and 12 s (33 atoms, 4 steps) on 16 vCPUs (AMD EPYC).", "r²SCAN+rVV10 single point, 4 runs: from 5 s (11 atoms, 80 k-points) to 16 s (33 atoms, 16 k-points, cell with vacuum) on 4 vCPUs (AMD EPYC), summing to 45 s.", "r²SCAN+rVV10 single point with band energies (33 atoms, 16 k-points, bands at 12 k-points, cell with vacuum): 11 s on 16 vCPUs (AMD EPYC).", "r²SCAN+rVV10 single point with band energies, 2 runs (11 atoms, bands at 1 k-point): 6 s (4×4×4 k-mesh) and 7 s (100 k-points) on 4 vCPUs (AMD EPYC).", "HSE06 single point with band energies (11 atoms, 100 k-points, bands at 1 k-point): 17 s on 16 vCPUs (AMD EPYC).", "HSE06 single point (22 atoms, 9 k-points, cell with vacuum): 12 s on 16 vCPUs (AMD EPYC).", "Together these used 3.5 vCPU-hours."]}}